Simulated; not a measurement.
{"formula": "Ag2V4O11", "space_group": "C2/m", "property": "point defect", "of": {"defect": "F on O's site", "site": ["O", "4i", 0.1782, 0, 0.0172]}, "method": {"name": "HSE06 supercell at one k-point, with the atoms held where r²SCAN left them after a search in PBEsol, and corrected for its size", "program": "VASP 6.6.1, with our DFT code for the band gap and the permittivities, and pydefect 0.10.1 for the correction"}, "notes": ["Only the nearest neighbours are listed, so longer bonds may be left out.", "The remaining notes are on the crystal's structure and ground state.", "r²SCAN puts Cu's and Ag's filled d levels too high, so such a compound's gap is typically 0.8 to 1.5 eV too narrow, and can close."], "caution": "Some of these results are doubtful; see the notes after them.", "values": {"host_band_gap_eV": 1.9, "stable_charges": [1, 0], "further_charges_may_be_stable": true, "transition_levels": [{"charges": "+1/0", "above_valence_band_eV": 1.29, "below_conduction_band_eV": 0.61}]}, "structure": {"cell": {"a": 15.271, "b": 3.542, "c": 9.449, "beta": 127.24}, "sites": [["Ag", "4i", 0.1172, 0, 0.7261], ["V", "4i", 0.1461, 0, 0.15], ["V", "4i", 0.3663, 0, 0.5776], ["O", "2a", 0, 0, 0], ["O", "4i", 0.1652, 0, 0.4092], ["O", "4i", 0.1782, 0, 0.0172], ["O", "4i", 0.3187, 0, 0.3584], ["O", "4i", 0.3465, 0, 0.7819], ["O", "4i", 0.5005, 0, 0.3119]], "relaxed_in": "r²SCAN", "starting_structure": "a measured one from the Crystallography Open Database"}, "ground_state": {"method": "r²SCAN", "program": "our DFT code", "energy_above_hull_meV_per_atom": 4, "magnetic_order": "none"}, "notes_on_the_results": {"notes": ["Charges from +1 to −1 were calculated, in a supercell of 102 atoms whose images lie 10.1 Å apart. There, at one mean-value k-point, away from Γ, VASP relaxed twelve defect structures with PBEsol, and then, with r²SCAN, the best at each charge that the defect held. A relaxation stops, often at its first step in the second functional, once it is predicted to gain under 4 meV more in the first or 8 meV in the second, and that gain is counted. One that runs out of steps may have up to 50 meV left. The size correction (after Kumagai and Oba) uses a static permittivity of 10 to 51 by axis. Of three sites it is on the one that is lowest at a charge of +1, by 0.05 and 0.29 eV in PBEsol. Its other charges were started only there, and on another site its levels may differ. Of the six sites that O has, only three were calculated.", "VASP then ran HSE06 on four of the defect's structures and on the perfect cell, with the atoms held. Those are the states that were stable in r²SCAN or might become so, and the hybrid hasn't tested any other charge. The valence-band top is the perfect cell's highest level, moved by r²SCAN's step from its k-point to the true top, and the gap of 1.9 eV is HSE06's by our DFT code.", "As the Fermi level rises through the gap, the defect's charge goes from +1 to 0. (+1/0) lies 1.29 eV above the valence-band top and 0.61 eV below the conduction-band bottom. No negative state was found to be stable in the gap (but no starting structure put a second electron into the first one's distortion).", "Counting from the valence-band top, the study from r²SCAN's energies, in the same gap, has (+1/0) at 1.71 eV. That study's energy at a charge of 0 isn't plain r²SCAN's, whose self-interaction tends to spread a carrier. The trapped electron's energy is taken from its orbital, as calculated in the same structure without that carrier.", "At a charge of +1, it has 1 V at 1.78 Å, where O had 1 V at 1.60 Å. At a charge of 0, with one unpaired electron and 71% of the atoms' spin on one V, it has 1 V at 1.83 Å, where O had 1 V at 1.60 Å.", "At a charge of 0, HSE06 leaves a force of 1.3 eV/Å, net of any in the perfect cell, on an atom, so that state might gain up to some tenths of an eV by relaxing.", "At a charge of −1 the extra electrons spread widely from each of the search's usual starting structures that settled in PBEsol, whose conduction band lies too low. So three distorted starting structures were relaxed again at a k-point where that band lies 0.12 eV higher. None gave a settled structure with those electrons localised in the gap. A DX centre isn't ruled out."], "on_the_method": {"known_error": "Twenty donors' levels were 0.13 eV from measured ones on average, but the eight deeper than 0.1 eV were 0.3 off and the worst 1.2."}}, "run_times": {"this_property": ["Our DFT code, r²SCAN single point (17 atoms, 48 k-points): 9 s on 4 vCPUs (AMD EPYC).", "Our DFT code, HSE06 single point with band energies (17 atoms, 81 k-points, bands at 8 k-points): 3.9 min on 16 vCPUs (AMD EPYC).", "Our DFT code, r²SCAN single point with band energies (17 atoms, 108 k-points, bands at 4 k-points): 21 s on 4 vCPUs (AMD EPYC).", "Our DFT code, r²SCAN DFPT Γ-point phonons, permittivity and Born charges with their ground state (17 atoms, 120 k-points, further k-points of its own for the field's response): 73 s on 16 vCPUs (AMD EPYC).", "pydefect, finite-size charge corrections, 16 runs: 2 to 4 s each on 4 vCPUs, summing to 46 s.", "Its runs, timed or not, include those on the perfect crystal, and the semilocal search for the defect's structures."]}}